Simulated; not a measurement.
{"series": "Capture at the levels of O_i in monoclinic ZrO₂", "what_changes": "the charge", "about": "These values are gathered from the members' own records, and the series may have further members that aren't given here. A pair of members is compared in the methods that have both. The methods disagree on it if two put it in opposite orders, each by more than any stated margin, and it's otherwise too close to tell if one is within that margin. Signs are counted likewise. A percentage is null where the mean size is within the margin. Agreement between methods doesn't show that they're right.", "quantities": [{"quantity": "the level above the valence band, in eV", "methods_and_checks": ["DFT, in supercells of 120 to 224 sites, with the screened hybrid HSE06, r²SCAN with 1/ε∞ of exact exchange (DD-r²SCAN), the middle-range hybrid HISS and plain r²SCAN. Each has its own band edges and its own curves, along the line between the two charges' minima. A small v is a vacancy. HSE06's levels passed their lab check, missing 55 measured ones, mostly in Si, Ge and GaN, by 0.13 eV on average (10% of the gap), while HISS's and r²SCAN's failed it. HSE06's differences within a host missed by 0.14 eV, nearly their own mean size, its only three in oxides were about 0.4 eV too shallow, and no gate oxide or silicon nitride was checked."], "members": [{"member": "(+2/+1)", "note": "+1 is never the stable charge. Its own record has further notes.", "HSE06": 1.03, "DD-r²SCAN": 1.25, "HISS": 1.55}, {"member": "(+1/0)", "note": "+1 is never the stable charge. Its own record has further notes.", "HSE06": 0.99, "DD-r²SCAN": 1.3, "HISS": 1.4, "r²SCAN": 0.32}, {"member": "(0/-1)", "note": "-1 is never the stable charge. Its own record has further notes.", "HSE06": 2.95, "DD-r²SCAN": 3.19, "HISS": 3.57, "r²SCAN": 1.99}, {"member": "(-1/-2)", "note": "-1 is never the stable charge.", "HSE06": 2.07, "DD-r²SCAN": 2.45, "HISS": 2.59, "r²SCAN": 1.33}]}, {"quantity": "the mean of the two charges' relaxation energies, in eV", "methods_and_checks": ["DFT, in supercells of 120 to 224 sites, with the screened hybrid HSE06, r²SCAN with 1/ε∞ of exact exchange (DD-r²SCAN), the middle-range hybrid HISS and plain r²SCAN. Each has its own band edges and its own curves, along the line between the two charges' minima. A small v is a vacancy. These missed their lab check: 20 in HSE06, mostly in GaN, were too large by 0.17 eV on average (53% of their mean), as an offset and not a factor, though changes within a host were good to 28%."], "members": [{"member": "(+2/+1)", "note": "+1 is never the stable charge. Its own record has further notes. r²SCAN's rests on an extended curve.", "HSE06": 2.78, "DD-r²SCAN": 2.87, "HISS": 3.35, "r²SCAN": 2.11}, {"member": "(+1/0)", "note": "+1 is never the stable charge. Its own record has further notes. HSE06's, DD-r²SCAN's and r²SCAN's rest on an extended curve.", "HSE06": 1.52, "DD-r²SCAN": 1.59, "HISS": 1.75, "r²SCAN": 1.29}, {"member": "(0/-1)", "note": "-1 is never the stable charge. Its own record has further notes. HSE06's, DD-r²SCAN's, HISS's and r²SCAN's rest on an extended curve.", "HSE06": 3.32, "DD-r²SCAN": 3.46, "HISS": 3.87, "r²SCAN": 2.75}, {"member": "(-1/-2)", "note": "-1 is never the stable charge. r²SCAN's rests on an extended curve.", "HSE06": 1.71, "DD-r²SCAN": 1.75, "HISS": 1.86, "r²SCAN": 1.5}], "agreement": {"margin": 0.03, "all methods": {"on_each_member's_sign": {"agree": 4, "disagree": 0}, "on_each_pair's_order": {"agree": 6, "disagree": 0}}, "DD-r²SCAN against HSE06": {"on_each_member's_sign": {"agree": 4, "disagree": 0}, "on_each_pair's_order": {"agree": 6, "disagree": 0}, "mean_difference": 0.085, "mean_absolute_difference_as_percent_of_the_mean_size": 3.6, "mean_absolute_difference_in_changes_between_members_as_percent_of_their_mean_size": 4.9}, "HISS against HSE06": {"on_each_member's_sign": {"agree": 4, "disagree": 0}, "on_each_pair's_order": {"agree": 6, "disagree": 0}, "mean_difference": 0.375, "mean_absolute_difference_as_percent_of_the_mean_size": 16.1, "mean_absolute_difference_in_changes_between_members_as_percent_of_their_mean_size": 24.4}, "r²SCAN against HSE06": {"on_each_member's_sign": {"agree": 4, "disagree": 0}, "on_each_pair's_order": {"agree": 6, "disagree": 0}, "mean_difference": -0.42, "mean_absolute_difference_as_percent_of_the_mean_size": 18.0, "mean_absolute_difference_in_changes_between_members_as_percent_of_their_mean_size": 26.6}}}, {"quantity": "the classical barrier to capturing an electron, in eV, where the level is in the gap and the curves give one under 2.5", "methods_and_checks": ["DFT, in supercells of 120 to 224 sites, with the screened hybrid HSE06, r²SCAN with 1/ε∞ of exact exchange (DD-r²SCAN), the middle-range hybrid HISS and plain r²SCAN. Each has its own band edges and its own curves, along the line between the two charges' minima. A small v is a vacancy. These missed their lab check: half of 16 in HSE06 were 0.12 to 2.3 eV where the measured activation energy is under 0.09, so a high one doesn't show that the real capture is slow."], "members": [{"member": "(+2/+1)", "note": "+1 is never the stable charge. Its own record has further notes. HSE06's is 0.0 to 0.3, by where the extension begins. r²SCAN's rests on an extended curve.", "r²SCAN": 0.06}, {"member": "(+1/0)", "note": "+1 is never the stable charge. Its own record has further notes. HSE06's is over 2.5."}, {"member": "(0/-1)", "note": "-1 is never the stable charge. Its own record has further notes. HSE06's, DD-r²SCAN's, HISS's and r²SCAN's rest on an extended curve."}, {"member": "(-1/-2)", "note": "-1 is never the stable charge."}]}, {"quantity": "the classical barrier to capturing a hole, in eV, where the level is in the gap and the curves give one under 2.5", "methods_and_checks": ["DFT, in supercells of 120 to 224 sites, with the screened hybrid HSE06, r²SCAN with 1/ε∞ of exact exchange (DD-r²SCAN), the middle-range hybrid HISS and plain r²SCAN. Each has its own band edges and its own curves, along the line between the two charges' minima. A small v is a vacancy. These missed their lab check: half of 16 in HSE06 were 0.12 to 2.3 eV where the measured activation energy is under 0.09, so a high one doesn't show that the real capture is slow."], "members": [{"member": "(+2/+1)", "note": "+1 is never the stable charge. Its own record has further notes."}, {"member": "(+1/0)", "note": "+1 is never the stable charge. Its own record has further notes. HSE06's, DD-r²SCAN's and r²SCAN's rest on an extended curve.", "HSE06": 0.04, "DD-r²SCAN": 0.0, "HISS": 0.02}, {"member": "(0/-1)", "note": "-1 is never the stable charge. Its own record has further notes.", "HSE06": 0.0, "DD-r²SCAN": 0.01, "HISS": 0.0, "r²SCAN": 0.03}, {"member": "(-1/-2)", "note": "-1 is never the stable charge. HSE06's, DD-r²SCAN's, HISS's and r²SCAN's rest on an extended curve.", "HSE06": 0.07, "r²SCAN": 0.0}]}]}